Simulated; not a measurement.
{"formula": "BaY2CuO5", "space_group": "Pnma", "property": "the electronic and static permittivities, Born charges and optical vibrations at Γ", "method": {"name": "the dielectric response, starting from the crystal as relaxed in r²SCAN+D3", "program": "our DFT code", "run_in": "r²SCAN+D3, with HSE06's ε∞", "as_run": ["Our DFT code calculated the vibrations at Γ and the Born charges in r²SCAN+D3, from the forces and the Berry phases with atoms moved, for the relaxed crystal, in its magnetic order and averaged over that order's domains. Perturbation theory here doesn't take that functional with spin, so the electronic permittivity is HSE06's, on the same structure. In our tests HSE06's electronic permittivity was 5% below the measured one in MnO, and 7 to 25% below PBEsol+U's in four oxides."], "by_quantity": ["birefringence: HSE06, on the structure from r²SCAN+D3, of the electrons alone, at long wavelengths; in size", "electronic permittivity: HSE06, on the structure from r²SCAN+D3", "refractive index: HSE06, on the structure from r²SCAN+D3, of the electrons alone, at long wavelengths"], "in_general": "Perturbation theory gives the electronic permittivity and, except in most magnets, the Born charges. Where it can't take the ground state's functional, another stands in. Harmonic vibrations give the ions' part. Against measurements, r²SCAN's electronic permittivity was typically 5% off (HSE06's 2%), at worst 31% high or 66% low, and the top frequency 3%. Across 120 crystals, r²SCAN's static permittivity was typically 4% off below 20, and 21% above. Our DFT code gives the electrons' response and force constants. A repeat uses VASP. Our own scripts take slopes where runs give only forces or Berry phases, impose symmetry and sum rules, find the modes, and apply Gonze and Lee's formulas."}, "notes": ["Our DFT code calculated the vibrations at Γ and the Born charges in r²SCAN+D3, from the forces and the Berry phases with atoms moved, for the relaxed crystal, in its magnetic order and averaged over that order's domains. Perturbation theory here doesn't take that functional with spin, so the electronic permittivity is HSE06's, on the same structure. In our tests HSE06's electronic permittivity was 5% below the measured one in MnO, and 7 to 25% below PBEsol+U's in four oxides."], "structure": {"cell": {"a": 12.123, "b": 5.644, "c": 7.118}, "sites": [["Ba", "4c", 0.0949, 0.25, 0.0692], ["Y", "4c", 0.2119, 0.25, 0.6154], ["Y", "4c", 0.4257, 0.25, 0.8965], ["Cu", "4c", 0.3395, 0.25, 0.2844], ["O", "4c", 0.3998, 0.25, 0.581], ["O", "8d", 0.0672, 0.5073, 0.6658], ["O", "8d", 0.2278, 0.0049, 0.3554]], "relaxed_in": "r²SCAN+D3", "starting_structure": "a measured one from the Crystallography Open Database"}, "values": {"electronic_permittivity": "4.19 (in HSE06, on the structure from r²SCAN+D3)", "static_permittivity": 17.0, "refractive_index": "2.047 (in HSE06, on the structure from r²SCAN+D3)", "birefringence": "0.054 (in HSE06, on the structure from r²SCAN+D3)", "lowest_optical_vibration_at_Γ_in_cm⁻¹": "70 (in r²SCAN+D3)", "highest_vibration_at_Γ_without_the_longitudinal_shift_in_cm⁻¹": "611 (in r²SCAN+D3)", "highest_vibration_at_Γ_with_the_longitudinal_shift_in_cm⁻¹": 622}, "notes_on_the_results": {"notes": ["Electronic permittivity ε∞, with the ions held: 4.28 along a, 4.24 along b and 4.06 along c, with a mean of 4.19. Well below the gap and above the vibrations, the mean gives a refractive index of 2.047, and the birefringence is 0.054.", "Born charges in e, as means over directions, with their range over an element's sites: Ba +2.80, Y +3.67 to +4.05, Cu +1.61, O −2.62 to −2.37.", "Static permittivity, with the ions free and the cell held: 16.0 along a, 16.9 along b and 17.9 along c, with a mean of 17.0. Of the 12.8 that the ions add to the mean, 1.72 comes from the vibration at 310 cm⁻¹ (kinetic energy 72% O and 22% Y), 1.13 from that at 225 cm⁻¹ (55% O, 27% Y and 18% Cu) and 1.12 from that at 102 cm⁻¹ (62% Ba, 19% O and 10% Y). The lowest vibration that adds 0.1 or more is at 100 cm⁻¹ (83% Ba), and adds 0.76. The polar vibrations' mean frequency, weighted by what each adds and taken over inverse squares, is 172 cm⁻¹.", "Optical vibrations at Γ, without the longitudinal shift, run from 70 to 611 cm⁻¹, and number 105. The lowest one's kinetic energy is 78% Ba and 15% Y, and the highest one's 100% O. With the field that a long polar wave brings, the highest frequency in any direction is 622 cm⁻¹, and that vibration's kinetic energy is 92% O.", "For comparison, the crystal was relaxed again and calculated wholly in PBEsol, with a U of 7 eV on Cu, without dispersion forces. Its volume there is 0.7% smaller. That gives a mean electronic permittivity of 5.19 and a static one of 19.7, with the lowest vibration at 65 cm⁻¹."]}, "run_times": {"this_calculation": ["Our DFT code, r²SCAN+D3 finite-difference Γ-point phonons with their ground state (72 atoms, 16 k-points, spin-polarised): 5.7 h on 16 vCPUs (AMD EPYC).", "Our DFT code, r²SCAN+D3 single point with Berry-phase polarisation, 55 runs (72 atoms, 48 k-points, spin-polarised): 12 to 70 min each on 16 vCPUs, summing to 26 h.", "Our DFT code, HSE06 single point (72 atoms, 8 k-points, spin-polarised): 4.5 min on 16 vCPUs (Intel Xeon).", "Our DFT code, HSE06 DFPT permittivity and Born charges with their ground state (72 atoms, 8 k-points, spin-polarised): 6.9 h on 32 vCPUs (AMD EPYC).", "Our DFT code, PBEsol+U single point, 3 runs (72 atoms, spin-polarised): from 26 s (16 k-points) to 86 s (48 k-points) on 16 vCPUs (AMD EPYC), summing to 2.4 min.", "Our DFT code, PBEsol+U search for the lowest filling of the orbitals (72 atoms, 4 k-points, spin-polarised, light settings): 44 s on 4 vCPUs (AMD EPYC).", "Our DFT code, PBEsol+U relaxation (72 atoms, 16 k-points, spin-polarised, 6 steps): 51 s on 16 vCPUs (AMD EPYC).", "Our DFT code, PBEsol+U single point with band energies, 3 runs (72 atoms, 48 k-points, spin-polarised): from 90 s (bands at 11 k-points) to 4.5 min (bands at 56 k-points) on 16 vCPUs, summing to 9.1 min.", "Our DFT code, PBEsol+U DFPT Γ-point phonons, permittivity and Born charges with their ground state (72 atoms, 16 k-points, 128-point k-mesh for the field's response in a reduced basis, spin-polarised): 4.2 h on 32 vCPUs (AMD EPYC).", "Together these used 870 vCPU-hours."]}}